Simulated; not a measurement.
{"formula": "CrPd4Cu", "space_group": "P4/mmm", "property": "altermagnetism and spin splitting", "method": {"name": "r²SCAN", "program": "dft", "known_error": "Its classing of a given order agreed with a second analysis for all 137 antiferromagnets in our tests, so it is as sure as the calculated order and structure."}, "notes": ["In the calculated order, spins are opposed in all of the Cr–Cr pairs at 2.76 Å and in none at 3.90 Å. The real crystal's pattern can be another.", "The remaining notes are on the crystal's structure and ground state.", "r²SCAN puts the magnetic metals Cr, Fe and Co too low in energy beside many of their compounds, so one that has been made can seem unstable, most of all where that element is among its competing phases.", "r²SCAN can give a metal moments that are too large, or that the real one lacks, and can choose the wrong order."], "values": {"is_altermagnet": false, "largest_spin_moment_within_a_sphere_μB": 3.11}, "structure": {"cell": {"a": 2.758, "c": 11.168}, "sites": [["Cr", "1a", 0, 0, 0], ["Pd", "2g", 0, 0, 0.3446], ["Pd", "2h", 0.5, 0.5, 0.1641], ["Cu", "1d", 0.5, 0.5, 0.5]], "relaxed_in": "r²SCAN", "starting_structure": "a calculated one from the Alexandria database"}, "ground_state": {"method": "r²SCAN", "program": "dft", "energy_above_hull_meV_per_atom": 12, "magnetic_order": "antiferromagnetic"}, "notes_on_the_results": {"notes": ["It isn't an altermagnet, since a translation takes one spin's atoms to the other's, which makes the two spins' bands the same at every k-point. None of the orders that were searched is one."]}}